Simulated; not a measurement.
{"subject": "Diffusion of S in place of Si, with one Si vacancy, along the coincidence interface of Si-terminated CoSi2(111) with Ru(0001)", "series": ["Vacancies, alone or with a guest, diffusing along the coincidence interface of Si-terminated CoSi2(111) with Ru(0001), in which the moving element changes", "Diffusion of S in place of Si, with one Si vacancy, along interfaces of CoSi2 (fluorite), in which the liner or cap changes"], "method": "Plane-wave PAW r²SCAN, at a cutoff of 510 eV, with no spin–orbit coupling, zero-point energy, tunnelling or entropy. The periodic cell has 157 sites and one defect, 9.9 Å from its images. Its size is fixed, as are the atoms at its second interface, 15.3 Å away through the CoSi2 and 8.5 Å on the other side. The perfect crystal's cell has 96 sites, and meshes that are about as dense. A learned potential proposed the defect's forms and the hops between them, some of several atoms at once, from 4.5 Å into the CoSi2, where heights are negative, to 1.0 Å beyond the interface. The guest wasn't tried on the sites of the Ru or inside that, where it may lie lower. An optimiser of ours then relaxed on r²SCAN's forces the forms that might be lowest, and the forms and saddles of the lowest routes, aiming at 0.03 eV/Å, on 4 k-points and with a Gaussian smearing of 0.25 eV. Those runs had no spin. It passed by those of the host's hops that the potential, corrected by the case's DFT results, put about 0.3 eV or more under their route's top. Hops in which atoms pass from site to site in a ring round the cell, or that take an antisite about half its width from the rest of the defect, were left out. Each relaxed hop was traced from end to end, in steps that move no atom by more than about 1 Å, so a short one may have no points but its ends and its top. No frequencies were calculated. Each energy is a single point on 27 k-points, with a search for lower electronic states, extrapolated from a smearing of 0.15 eV. There the program solves a few k-points and interpolates to the rest, and the search's trials take a coarser mesh. The other methods are such single points on r²SCAN's deciding structures, on 27 k-points, scaled to their own volume of CoSi2: PBEsol (390 eV, lengths × 0.9993) and RPBE (390 eV, lengths × 1.0144). Lengths, charges and moments are r²SCAN's. A route is a chain of hops that carries S on without end, at least partly along the named direction, and its migration barrier is its highest point over that defect's lowest form. A guest and its vacancy or extra atom travel together, within about half the cell's width, so routes on which they part are left out. Of the host's atoms only Si was sent from site to site, so forms and routes with antisites weren't sought, though any that turned up count. They could raise or lower the barrier. Each migration barrier counts from the lowest state in its own cell, so where the interface binds the mover it can have a higher one than the crystal and still carry more.", "known_errors": "In random cases without a gap, a second search, twice as hard and on another potential, changed the easiest direction's value by 0.03 eV on average (2% of the mean value), and by over 0.1 eV in 4 of 32, and the other direction's by 0.02 eV on average (1% of the mean value), and by over 0.1 eV in 3 of 32. In tests, mostly of metals' grain boundaries, a new search in a cell of about twice the area changed the easiest direction's value by 0.15 eV on average (8% of the mean value), and by over 0.1 eV in 7 of 12, and the other direction's by 0.13 eV on average (6% of the mean value), and by over 0.1 eV in 3 of 11. One ordered boundary or interface at 0 K isn't a real one, which is more disordered and has many routes. ", "lab_check": "This sort missed its lab check, of activation energies along wires' interfaces. Differences between liners or caps were off by 0.39 eV, or 128% of their measured size. Real liners and caps are often amorphous, and ours are crystals.", "clean_interface": {"method": "r²SCAN", "surface_cells_of_wire_and_partner": [7, 13], "angle_between_their_shortest_lattice_vectors_deg": 5.2, "wire_strain_percent": 0, "partner_principal_strains_percent": [2.0, 2.0], "wire_thickness_A": 15.3, "partner_thickness_A": 8.5, "wire_atoms_in_a_full_layer": 21, "wire_atoms_added_at_the_interface": 0, "wires_outer_layers": [{"atoms": 21, "spacing_from_the_partners_first_layer_A": 2.6}], "pairs_across_the_interface": {"Co-Ru": {"shortest_A": 2.7, "within_3.26_A": {"pairs_per_nm2": 17.5, "mean_A": 2.77}}, "Si-Ru": {"shortest_A": 2.28, "within_3.08_A": {"pairs_per_nm2": 29.2, "mean_A": 2.61}}}, "a_layer_of_the_wire": "It has 3 planes, over which its values are means. The outermost plane is 1.89 Å from the partner's first layer.", "work_of_separation_J_m2": 3.85, "work_of_parting_one_layer_within_the_wire_J_m2": 3.13, "found_by": "learned potentials' searches over translations and the number of the wire's formula units, with the lowest forms relaxed in r²SCAN. The orientation and termination were chosen, and the interface was kept sharp."}, "in_the_perfect_crystal": [{"defect": "S in place of Si, with one Si vacancy", "searched": {"PET-MAD": {"starts": 97, "forms": 7, "paths": 15}, "r²SCAN": {"forms": 2, "paths": 2}}, "forms": [{"form": "A", "S": {"neighbours_A": {"Co": [2.19, 2.19, 2.21, 2.21], "Si": [2.73, 2.73, 2.73, 2.73, 2.81]}, "next_atom_beyond_those_A": 3.69, "Voronoi_volume_A3": 13.9, "from_the_nearest_Si_site_A": 0.05, "Bader_charge_e": -0.68}, "emptiest_Si_site_before_it_was_emptied": {"neighbours_A": {"Co": [2.3, 2.3, 2.3, 2.3], "Si": [2.66, 2.66, 2.66, 2.66, 2.66, 2.66]}, "next_atom_beyond_those_A": 3.76, "Voronoi_volume_A3": 13.5}, "nearest_atom_to_that_site_now_A": 2.16, "S_to_that_A": 2.61, "over_the_lowest_form_eV": {"r²SCAN": 0.0}}], "main_hops": [{"hop": 1, "between_forms": ["A", "one that isn't listed"], "atoms_that_move_A": [["Si", 2.75]], "Si_at_the_top": {"neighbours_A": {"Co": [2.13, 2.15]}, "next_atom_beyond_those_A": 2.55, "Voronoi_volume_A3": 15.5, "Bader_charge_e": 0.75}, "top_over_the_lowest_form_eV": {"r²SCAN": 2.04}}, {"hop": 2, "between_forms": ["A", "A"], "atoms_that_move_A": [["S", 2.56]], "S_at_the_top": {"neighbours_A": {"Co": [2.11, 2.11]}, "next_atom_beyond_those_A": 2.46, "Voronoi_volume_A3": 15.0, "Bader_charge_e": -0.64}, "top_over_its_two_ends_eV": {"r²SCAN": [2.08, 2.08]}, "top_over_the_lowest_form_eV": {"r²SCAN": 2.08}}], "lowest_route_in_any_direction": {"hops_in_a_repeat": 6, "repeat_A": 3.76, "highest_hop": 2, "migration_barrier_eV": {"r²SCAN": 2.08, "PBEsol": 1.86, "RPBE": 1.73}}}], "at_the_interface": [{"defect": "S in place of Si, with one Si vacancy", "searched": {"PET-MAD": {"starts": 508, "forms": 219, "paths": 443}, "r²SCAN": {"forms": 27, "paths": 11, "further_tops_looked_at": 7}}, "forms": [{"form": "A", "S": {"height_A": -0.78, "neighbours_A": {"Co": [2.2, 2.2, 2.28], "Ru": [2.32, 2.33, 2.36]}, "next_atom_beyond_those_A": 2.97, "Voronoi_volume_A3": 12.5, "from_the_nearest_Si_site_A": 0.17, "Bader_charge_e": -0.65}, "emptiest_Si_site_before_it_was_emptied": {"height_A": -2.53, "neighbours_A": {"Co": [2.24, 2.27, 2.28, 2.49], "Si": [2.51, 2.51, 2.53, 2.65, 2.69, 2.72]}, "next_atom_beyond_those_A": 3.65, "Voronoi_volume_A3": 13.0}, "nearest_atom_to_that_site_now_A": 2.06, "S_to_that_A": 2.79, "over_the_lowest_form_eV": {"r²SCAN": 0.0}}, {"form": "B", "S": {"height_A": -3.59, "neighbours_A": {"Co": [2.24, 2.27, 2.28, 2.35], "Si": [2.6, 2.61]}, "next_atom_beyond_those_A": 2.9, "Voronoi_volume_A3": 15.3, "from_the_nearest_Si_site_A": 0.26, "Bader_charge_e": -0.68}, "emptiest_Si_site_before_it_was_emptied": {"height_A": -2.38, "neighbours_A": {"Co": [2.29, 2.31, 2.36, 2.42], "Si": [2.58, 2.63, 2.64, 2.66, 2.71, 2.75]}, "next_atom_beyond_those_A": 3.56, "Voronoi_volume_A3": 13.6}, "nearest_atom_to_that_site_now_A": 2.15, "S_to_that_A": 2.35, "over_the_lowest_form_eV": {"r²SCAN": 0.95}}, {"form": "C", "S": {"height_A": -2.41, "neighbours_A": {"Co": [2.23, 2.27, 2.32, 2.32], "Si": [2.74, 2.78, 2.84, 2.88, 2.91]}, "next_atom_beyond_those_A": 3.45, "Voronoi_volume_A3": 15.4, "from_the_nearest_Si_site_A": 0.2, "Bader_charge_e": -0.63}, "emptiest_Si_site_before_it_was_emptied": {"height_A": -3.82, "neighbours_A": {"Co": [2.3, 2.3, 2.3, 2.56], "Si": [2.58, 2.58, 2.58, 2.73, 2.73, 2.73]}, "next_atom_beyond_those_A": 3.73, "Voronoi_volume_A3": 13.8}, "nearest_atom_to_that_site_now_A": 2.2, "S_to_that_A": 2.42, "over_the_lowest_form_eV": {"r²SCAN": 1.06}}, {"form": "D", "S": {"height_A": -2.41, "neighbours_A": {"Co": [2.18, 2.19, 2.19, 2.22]}, "next_atom_beyond_those_A": 2.66, "Voronoi_volume_A3": 13.5, "from_the_nearest_Si_site_A": 0.06, "Bader_charge_e": -0.7}, "emptiest_Si_site_before_it_was_emptied": {"height_A": -0.93, "neighbours_A": {"Co": [2.22, 2.28, 2.31], "Ru": [2.36, 2.45, 2.71], "Si": [2.51, 2.64, 2.78]}, "next_atom_beyond_those_A": 2.98, "Voronoi_volume_A3": 12.4}, "nearest_atom_to_that_site_now_A": 1.97, "S_to_that_A": 2.8, "over_the_lowest_form_eV": {"r²SCAN": 1.16}}, {"form": "E", "S": {"height_A": -2.45, "neighbours_A": {"Co": [2.16, 2.2, 2.2, 2.23]}, "next_atom_beyond_those_A": 2.66, "Voronoi_volume_A3": 13.2, "from_the_nearest_Si_site_A": 0.06, "Bader_charge_e": -0.69}, "emptiest_Si_site_before_it_was_emptied": {"height_A": -2.38, "neighbours_A": {"Co": [2.29, 2.31, 2.36, 2.42], "Si": [2.58, 2.63, 2.64, 2.66, 2.71, 2.75]}, "next_atom_beyond_those_A": 3.56, "Voronoi_volume_A3": 13.6}, "nearest_atom_to_that_site_now_A": 2.13, "S_to_that_A": 3.78, "over_the_lowest_form_eV": {"r²SCAN": 1.47}}], "main_hops": [{"hop": 1, "between_forms": ["C", "B"], "atoms_that_move_A": [["S", 2.18]], "S_at_the_top": {"height_A": -2.96, "neighbours_A": {"Co": [2.17, 2.2]}, "next_atom_beyond_those_A": 2.44, "Voronoi_volume_A3": 16.0, "Bader_charge_e": -0.72}, "top_over_its_two_ends_eV": {"r²SCAN": [0.9, 1.01]}, "top_over_the_lowest_form_eV": {"r²SCAN": 1.96}}, {"hop": 2, "between_forms": ["E", "D"], "atoms_that_move_A": [["Si", 2.68]], "Si_at_the_top": {"height_A": -1.25, "neighbours_A": {"Co": [2.15, 2.28], "Ru": [2.33]}, "next_atom_beyond_those_A": 2.6, "Voronoi_volume_A3": 16.2, "Bader_charge_e": 0.77}, "top_over_its_two_ends_eV": {"r²SCAN": [0.75, 1.06]}, "top_over_the_lowest_form_eV": {"r²SCAN": 2.22}}], "lowest_route_along_[-101]": {"hops_in_a_repeat": 39, "repeat_A": {"[-101]": 1.88, "[1-21]": 9.76}, "highest_hop": 2, "migration_barrier_eV": {"r²SCAN": 2.22, "PBEsol": 2.04, "RPBE": 1.79}}, "lowest_route_along_[1-21]": {"hops_in_a_repeat": 39, "repeat_A": {"[-101]": 1.88, "[1-21]": 9.76}, "highest_hop": 2, "migration_barrier_eV": {"r²SCAN": 2.22, "PBEsol": 2.04, "RPBE": 1.79}}}], "result": {"in the perfect crystal": {"migration_barrier_eV": {"r²SCAN": 2.08, "PBEsol": 1.86, "RPBE": 1.73}}, "along [-101]": {"migration_barrier_eV": {"r²SCAN": 2.22, "PBEsol": 2.04, "RPBE": 1.79}}, "along [1-21]": {"migration_barrier_eV": {"r²SCAN": 2.22, "PBEsol": 2.04, "RPBE": 1.79}}, "segregation_energy_eV_negative_if_bound": {"r²SCAN": -0.89, "PBEsol": -0.92, "RPBE": -0.75}, "easiest_top_over_the_lowest_state_in_the_perfect_crystal_eV": {"r²SCAN": 1.33, "PBEsol": 1.12, "RPBE": 1.04}, "easiest_direction_less_the_perfect_crystal_eV": {"r²SCAN": 0.14, "PBEsol": 0.18, "RPBE": 0.06}, "agreement": "The methods agree on the sign. In r²SCAN, PBEsol and RPBE the migration barrier is higher along the interface. They span 0.12 eV, or 67% of the largest.", "with_the_segregation_energy_counted": {"about": "That difference plus the segregation energy is the change in the activation energy of the flux that this defect carries, while it's dilute and in equilibrium with the perfect crystal. A strongly bound one soon fills its sites, and then gains less. Another defect may carry more.", "easiest_direction_less_the_perfect_crystal_eV": {"r²SCAN": -0.75, "PBEsol": -0.74, "RPBE": -0.69}, "agreement": "The methods agree on the sign. In r²SCAN, PBEsol and RPBE that flux has a lower activation energy along the interface. They span 0.06 eV, or 8% of the largest."}, "log10_rates": {"about": "The common logarithm of (kT/h) exp(−E/kT), per second, with that migration barrier as E. The prefactor is assumed, and entropies and correlation are left out, so it may be off by a few powers of ten. It's for a defect that is already there.", "at_100_C": {"easiest direction": {"r²SCAN": -17.1, "PBEsol": -14.7, "RPBE": -11.3, "spread": 5.8}, "perfect crystal": {"r²SCAN": -15.2, "PBEsol": -12.2, "RPBE": -10.5, "spread": 4.7}}, "at_400_C": {"easiest direction": {"r²SCAN": -3.5, "PBEsol": -2.1, "RPBE": -0.3, "spread": 3.2}, "perfect crystal": {"r²SCAN": -2.4, "PBEsol": -0.8, "RPBE": 0.2, "spread": 2.6}}}}, "structures": {"of": "S in place of Si, with one Si vacancy, at the interface, relaxed in r²SCAN", "cell_A": [[9.3964, 3.255, 0.0], [-7.5171, 6.51, 0.0], [5.6379, -1.085, 23.7908]], "interface_at_z_A": 11.9, "symbols": "Co Co Co Co Co Co Co Ru Ru Ru Ru Ru Ru Ru Ru Ru Ru Ru Ru Ru Si Si Si Si Si Si Si Si Si Si Si Si Si Si Co Co Co Co Co Co Co Co Co Co Co Co Co Co Co Co Co Co Co Co Co Co Co Co Co Co Co Co Ru Ru Ru Ru Ru Ru Ru Ru Ru Ru Ru Ru Ru Ru Ru Ru Ru Ru Ru Ru Ru Ru Ru Ru Ru Ru Ru Ru Ru Ru Ru Ru Ru Ru Ru Ru Ru Ru Ru Si Si Si Si Si Si Si Si Si Si Si Si Si Si Si Si Si Si Si Si Si Si Si Si Si Si Si Si Si Si Si Si Si Si Si Si Si Si Si Si Si Si Si Si Si Si Si Si Si Si Si Si Si Si S", "lowest_form_A": [[5.69, 7.6, 21.93], [11.17, 4.37, 21.52], [-0.04, 4.4, 21.93], [5.6, 1.03, 21.93], [3.75, 4.34, 21.36], [9.46, 1.16, 21.52], [7.53, 4.24, 21.52], [6.15, 7.72, 19.24], [7.74, 5.47, 19.13], [9.39, 3.26, 19.7], [3.37, 7.49, 19.08], [4.96, 5.23, 18.98], [6.66, 3.1, 19.08], [8.29, 0.73, 19.13], [2.38, 4.94, 18.98], [3.91, 2.86, 18.98], [5.48, 0.58, 19.24], [-0.38, 4.73, 19.24], [1.21, 2.44, 19.08], [12.13, 3.57, 19.13], [-1.89, 5.43, 21.04], [3.79, 1.95, 21.06], [1.66, 5.5, 21.06], [7.39, 1.99, 21.03], [5.8, 5.58, 21.06], [11.48, 2.16, 21.03], [9.28, 5.62, 21.03], [13.09, 3.25, 22.63], [1.9, 3.27, 22.48], [7.53, 0.05, 22.63], [5.6, 3.27, 22.48], [3.75, 6.48, 22.48], [9.39, 3.26, 22.49], [7.54, 6.47, 22.63], [1.87, 7.54, 1.08], [7.46, 4.35, 1.09], [-3.72, 4.31, 0.99], [1.91, 1.1, 1.09], [-0.02, 4.37, 0.99], [-1.92, 7.55, 0.98], [3.74, 4.32, 0.97], [3.75, 6.46, 4.08], [9.39, 3.24, 4.12], [-1.87, 3.23, 4.17], [-3.74, 6.48, 4.12], [1.85, 3.22, 4.14], [-0.01, 6.47, 4.13], [5.61, 3.23, 4.08], [5.58, 5.39, 7.23], [3.82, 8.59, 7.09], [-0.01, 2.1, 7.32], [-1.88, 5.38, 7.26], [3.78, 2.17, 7.22], [1.89, 5.35, 7.25], [7.45, 2.07, 7.1], [7.72, 4.22, 10.02], [5.74, 7.57, 10.47], [1.62, 1.01, 10.0], [-0.01, 4.56, 10.53], [5.49, 1.05, 10.48], [3.78, 4.36, 10.61], [1.91, 7.8, 10.06], [4.78, 8.38, 12.86], [6.3, 6.27, 12.89], [7.84, 3.99, 12.73], [2.02, 8.1, 12.73], [3.58, 5.84, 13.01], [5.12, 3.76, 13.0], [6.71, 1.46, 12.87], [0.84, 5.61, 12.92], [2.54, 3.48, 12.98], [4.12, 1.21, 12.91], [-1.9, 5.45, 12.3], [-0.26, 3.24, 12.84], [1.38, 1.01, 12.71], [6.24, 7.81, 14.95], [7.8, 5.53, 14.9], [9.39, 3.27, 14.89], [3.42, 7.58, 14.93], [5.09, 5.32, 15.01], [6.7, 3.03, 14.93], [0.71, 7.28, 14.91], [2.25, 5.01, 15.02], [3.91, 2.72, 15.02], [5.51, 0.46, 14.96], [-0.49, 4.78, 14.96], [1.12, 2.46, 14.92], [2.74, 0.26, 14.91], [4.75, 8.45, 17.08], [6.38, 6.24, 17.05], [7.99, 3.93, 17.04], [9.51, 1.73, 17.05], [3.58, 5.99, 16.96], [5.25, 3.68, 16.96], [6.79, 1.43, 17.08], [0.8, 5.68, 17.05], [2.41, 3.38, 16.96], [4.07, 1.13, 17.05], [-1.89, 5.43, 17.12], [-0.3, 3.17, 17.08], [10.66, 4.14, 17.04], [-5.64, 5.41, 0.37], [-0.01, 2.16, 0.37], [-1.89, 5.41, 0.13], [3.77, 2.17, 0.18], [1.87, 5.39, 0.18], [-0.01, 8.67, 0.37], [5.6, 5.42, 0.18], [9.39, 3.24, 1.83], [-1.87, 3.26, 1.86], [-3.75, 6.47, 1.82], [1.86, 3.27, 1.82], [-0.04, 6.49, 1.83], [5.59, 3.22, 1.79], [3.78, 6.48, 1.79], [-3.75, 4.3, 3.33], [1.88, 1.06, 3.38], [-0.01, 4.32, 3.33], [-1.89, 7.57, 3.31], [3.73, 4.3, 3.31], [1.87, 7.57, 3.37], [7.51, 4.33, 3.38], [3.76, 8.64, 4.82], [-0.01, 2.14, 4.97], [-1.88, 5.39, 4.92], [3.75, 2.15, 4.89], [1.87, 5.39, 4.91], [7.5, 2.15, 4.82], [5.62, 5.39, 4.9], [-1.87, 3.22, 6.48], [-3.72, 6.49, 6.4], [1.86, 3.21, 6.45], [0.0, 6.39, 6.43], [5.61, 3.24, 6.38], [3.74, 6.42, 6.38], [9.39, 3.18, 6.4], [5.68, 7.52, 8.02], [1.91, 1.02, 7.81], [0.0, 4.29, 8.14], [5.57, 1.03, 8.02], [3.75, 4.31, 8.1], [1.88, 7.56, 7.83], [7.47, 4.27, 7.82], [-1.87, 5.43, 9.53], [3.65, 2.18, 9.52], [1.9, 5.46, 9.53], [7.39, 2.05, 9.32], [5.69, 5.39, 9.52], [3.9, 8.61, 9.31], [7.67, 6.31, 10.9], [3.43, 0.07, 10.97], [1.64, 3.08, 10.9], [0.12, 6.76, 10.99], [5.94, 3.24, 10.93], [3.69, 6.76, 10.93], [9.38, 3.3, 11.12]], "top_of_the_easiest_route_A": [[5.69, 7.6, 21.93], [11.17, 4.37, 21.52], [-0.04, 4.4, 21.93], [5.6, 1.03, 21.93], [3.75, 4.34, 21.36], [9.46, 1.16, 21.52], [7.53, 4.24, 21.52], [6.15, 7.72, 19.24], [7.74, 5.47, 19.13], [9.39, 3.26, 19.7], [3.37, 7.49, 19.08], [4.96, 5.23, 18.98], [6.66, 3.1, 19.08], [8.29, 0.73, 19.13], [2.38, 4.94, 18.98], [3.91, 2.86, 18.98], [5.48, 0.58, 19.24], [-0.38, 4.73, 19.24], [1.21, 2.44, 19.08], [12.13, 3.57, 19.13], [-1.89, 5.43, 21.04], [3.79, 1.95, 21.06], [1.66, 5.5, 21.06], [7.39, 1.99, 21.03], [5.8, 5.58, 21.06], [11.48, 2.16, 21.03], [9.28, 5.62, 21.03], [13.09, 3.25, 22.63], [1.9, 3.27, 22.48], [7.53, 0.05, 22.63], [5.6, 3.27, 22.48], [3.75, 6.48, 22.48], [9.39, 3.26, 22.49], [7.54, 6.47, 22.63], [1.85, 7.56, 1.08], [7.45, 4.37, 1.08], [-3.74, 4.34, 0.98], [1.9, 1.12, 1.08], [-0.04, 4.4, 0.97], [-1.95, 7.57, 0.99], [3.74, 4.36, 0.97], [3.73, 6.55, 4.14], [9.38, 3.26, 4.11], [-1.92, 3.29, 4.12], [-3.8, 6.5, 4.2], [1.86, 3.29, 4.05], [-0.06, 6.51, 4.12], [5.59, 3.28, 4.08], [5.55, 5.46, 7.23], [3.68, 8.72, 7.42], [-0.08, 2.26, 7.05], [-1.93, 5.43, 7.31], [3.72, 2.21, 7.12], [1.86, 5.4, 7.2], [7.44, 2.16, 7.06], [7.63, 4.2, 9.98], [5.95, 7.52, 10.51], [1.52, 0.99, 9.93], [-0.03, 4.53, 10.41], [5.76, 0.9, 10.43], [3.77, 4.41, 10.62], [2.14, 7.88, 9.88], [4.8, 8.43, 12.84], [6.25, 6.25, 12.93], [7.8, 4.0, 12.74], [2.04, 8.04, 12.72], [3.59, 5.82, 13.0], [5.11, 3.73, 12.98], [6.75, 1.42, 12.87], [0.84, 5.57, 12.93], [2.55, 3.44, 12.96], [4.11, 1.14, 12.9], [-1.9, 5.42, 12.79], [-0.22, 3.23, 12.88], [1.4, 0.97, 12.75], [6.22, 7.81, 14.95], [7.81, 5.52, 14.92], [9.39, 3.26, 14.86], [3.46, 7.57, 14.92], [5.07, 5.29, 15.02], [6.7, 2.99, 14.93], [0.73, 7.26, 14.91], [2.25, 4.99, 15.01], [3.93, 2.69, 15.0], [5.54, 0.46, 14.98], [-0.49, 4.74, 14.98], [1.13, 2.44, 14.94], [2.74, 0.24, 14.91], [4.75, 8.44, 17.08], [6.37, 6.23, 17.05], [7.99, 3.92, 17.04], [9.52, 1.71, 17.03], [3.58, 5.98, 16.96], [5.25, 3.66, 16.96], [6.8, 1.43, 17.09], [0.81, 5.67, 17.05], [2.42, 3.37, 16.96], [4.07, 1.12, 17.05], [-1.89, 5.42, 17.14], [-0.29, 3.16, 17.08], [10.66, 4.13, 17.04], [-5.66, 5.44, 0.37], [-0.02, 2.18, 0.37], [-1.9, 5.44, 0.13], [3.76, 2.2, 0.17], [1.86, 5.41, 0.17], [-0.03, 8.68, 0.37], [5.6, 5.45, 0.17], [9.37, 3.26, 1.82], [-1.89, 3.29, 1.82], [-3.78, 6.49, 1.87], [1.85, 3.31, 1.77], [-0.06, 6.52, 1.82], [5.58, 3.24, 1.79], [3.77, 6.51, 1.82], [-3.79, 4.36, 3.32], [1.87, 1.1, 3.36], [-0.04, 4.36, 3.3], [-1.94, 7.6, 3.32], [3.73, 4.39, 3.3], [1.84, 7.6, 3.37], [7.49, 4.36, 3.36], [3.72, 8.69, 4.97], [-0.02, 2.2, 4.78], [-1.93, 5.44, 4.94], [3.72, 2.2, 4.85], [1.84, 5.44, 4.87], [7.47, 2.19, 4.8], [5.59, 5.44, 4.88], [-1.99, 3.3, 6.4], [-3.81, 6.51, 6.5], [1.86, 3.3, 6.34], [-0.08, 6.48, 6.4], [5.57, 3.3, 6.38], [3.71, 6.53, 6.43], [9.35, 3.29, 6.37], [5.59, 7.55, 8.01], [1.82, 1.22, 7.76], [0.02, 4.38, 7.92], [5.55, 1.17, 7.98], [3.74, 4.28, 8.12], [1.77, 7.56, 7.73], [7.46, 4.35, 7.77], [-0.12, 2.36, 9.28], [1.95, 5.47, 9.49], [7.48, 2.06, 9.3], [5.65, 5.37, 9.52], [4.26, 8.74, 9.71], [7.69, 6.12, 11.07], [3.52, 1.28, 10.65], [1.64, 3.06, 10.88], [0.46, 6.86, 11.02], [5.9, 3.12, 10.91], [3.82, 6.72, 10.92], [9.33, 3.25, 11.15], [-1.86, 5.42, 9.5]]}, "run_times": ["search for forms and paths on the learned potential PET-MAD (156 atoms): 7,772 s on 16 vCPUs (AMD EPYC).", "r²SCAN relaxations of forms, paths and saddles in the DFT code, 12 runs (156 atoms): 20 to 182 s each on one H100.", "force constants on the learned potential PET-MAD, from which DFT's optimiser starts, 8 runs (156 atoms): 117 to 459 s each on 8 vCPUs (AMD EPYC).", "search for forms and paths on the learned potential PET-MAD, 12 runs (95 to 156 atoms): 4 to 812 s each on 8 vCPUs (AMD EPYC, Intel Xeon).", "r²SCAN single point, with a search for lower electronic states, in the DFT code, 7 runs (156 atoms): 59 to 81 s each on one H100.", "PBEsol stresses of the perfect crystal, for its lattice, in the DFT code (3 atoms): 6 s on 16 vCPUs (AMD EPYC).", "PBEsol single point, with a search for lower electronic states, in the DFT code, 2 runs (156 atoms): 30 to 31 s each on one H100.", "RPBE stresses of the perfect crystal, for its lattice, in the DFT code (3 atoms): 6 s on 16 vCPUs (AMD EPYC).", "RPBE single point, with a search for lower electronic states, in the DFT code, 2 runs (156 atoms): 30 s each on one H100.", "r²SCAN single point, with a search for lower electronic states, in the DFT code (157 atoms): 53 s on one H200.", "PBEsol single point, with a search for lower electronic states, in the DFT code (157 atoms): 27 s on one H200.", "RPBE single point, with a search for lower electronic states, in the DFT code (157 atoms): 34 s on one H200.", "r²SCAN relaxations of forms, paths and saddles in the DFT code, 4 runs (95 atoms): 262 to 724 s each on 8 vCPUs (AMD EPYC, Intel Xeon).", "r²SCAN single point, with a search for lower electronic states, in the DFT code, 4 runs (95 to 96 atoms): 340 to 771 s each on 8 vCPUs (AMD EPYC, AMD EPYC 9755, Intel Xeon).", "PBEsol single point, with a search for lower electronic states, in the DFT code, 4 runs (95 to 96 atoms): 149 to 298 s each on 8 vCPUs (AMD EPYC, Intel Xeon).", "RPBE single point, with a search for lower electronic states, in the DFT code, 4 runs (95 to 96 atoms): 137 to 380 s each on 8 vCPUs (AMD EPYC, Intel Xeon)."]}